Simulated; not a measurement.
{"formula": "La2GaN3", "space_group": "C2/c", "property": "point defect", "of": {"defect": "Mg on Ga's site"}, "method": {"name": "HSE06 supercell at one k-point, with the atoms held where r²SCAN left them after a search in PBEsol, and corrected for its size", "program": "VASP 6.6.1, with our DFT code for the band gap and the permittivities, and pydefect 0.10.1 for the correction", "known_error": "Only two deep acceptors' levels were checked, which were 0.06 and 0.13 eV deeper than measured; it binds localised holes less deeply than our study in r²SCAN, by up to 2 eV in the widest gaps."}, "notes": ["Charges from +1 to −1 were calculated, in a supercell of 72 atoms whose images lie 10.2 Å apart. There, at one mean-value k-point, away from Γ, VASP relaxed ten defect structures with PBEsol, and then, with r²SCAN, the best at each charge that the defect held. A relaxation stops, often at its first step in the second functional, once it is predicted to gain under 4 meV more in the first or 8 meV in the second, and that gain is counted. One that runs out of steps may have up to 50 meV left. The size correction (after Kumagai and Oba) uses a static permittivity of 35 to 42 by axis.", "Only the nearest neighbours are listed, so longer bonds may be left out.", "The remaining notes are on the crystal's structure and ground state.", "The gap in r²SCAN is typically 20 to 30% too narrow, by our tests."], "caution": "Some of these results are doubtful; see the notes after them.", "structure": {"cell": {"a": 5.714, "b": 10.932, "c": 11.993, "beta": 93.48}, "sites": [["La", "8f", 0.2391, 0.1053, 0.4252], ["La", "8f", 0.2395, 0.2068, 0.8491], ["Ga", "8f", 0.2308, 0.4985, 0.3372], ["N", "4e", 0, 0.5982, 0.25], ["N", "4e", 0, 0.9926, 0.25], ["N", "8f", 0.1741, 0.3229, 0.3703], ["N", "8f", 0.2176, 0.1005, 0.0286]], "relaxed_in": "r²SCAN", "starting_structure": "a calculated one from the Materials Project"}, "values": {"host_band_gap_eV": 2.63, "stable_charges": [0, -1], "further_charges_may_be_stable": true, "transition_levels": [{"charges": "0/-1", "above_valence_band_eV": 0.19, "below_conduction_band_eV": 2.44}]}, "ground_state": {"method": "r²SCAN", "program": "our DFT code", "energy_above_hull_meV_per_atom": 0, "magnetic_order": "none"}, "notes_on_the_results": {"notes": ["VASP then ran HSE06 on two of the defect's structures and on the perfect cell, with the atoms held. Those are the states that were stable in r²SCAN or might become so, and the hybrid hasn't tested any other charge. The valence-band top is the perfect cell's highest level, moved by r²SCAN's step from its k-point to the true top, and the gap of 2.6 eV is HSE06's by our DFT code.", "As the Fermi level rises through the gap, the defect's charge goes from 0 to −1. (0/−1) lies 0.19 eV above the valence-band top and 2.44 eV below the conduction-band bottom. No positive state was found to be stable in the gap (but no starting structure put a second hole into the first one's distortion).", "Counting from the valence-band top, the study from r²SCAN's energies, in the same gap, has (0/−1) at 0.18 eV. That study's energy at a charge of 0 isn't plain r²SCAN's, whose self-interaction tends to spread a carrier. The trapped hole's energy is taken from its orbital, as calculated in the same structure without that carrier.", "At a charge of −1, it has 4 N at 1.98 to 2.10 Å, where Ga had 4 N at 1.91 to 1.99 Å. At a charge of 0, with one unpaired electron and 69% of the atoms' spin on two N, it has 4 N at 1.96 to 2.07 Å, where Ga had 4 N at 1.91 to 1.99 Å.", "Much of the conduction-band bottom lies on La, whose 4f levels r²SCAN misplaces, so the defect's levels are less sure than usual.", "HSE06 often makes so wide a gap too narrow, by a few tenths of an eV or, in the widest, by over 2 eV, so levels may lie further from one edge or both than is given, and one just inside the true gap may be missed."]}, "run_times": {"this_property": ["Our DFT code, r²SCAN single point (24 atoms, 30 k-points): 16 s on 4 vCPUs (AMD EPYC).", "Our DFT code, HSE06 single point with band energies (24 atoms, 30 k-points, bands at 3 k-points): 4.5 min on 16 vCPUs (AMD EPYC).", "Our DFT code, r²SCAN single point with band energies (24 atoms, 75 k-points, bands at 4 k-points): 12 s on 16 vCPUs (AMD EPYC).", "Our DFT code, r²SCAN DFPT Γ-point phonons, permittivity and Born charges with their ground state (24 atoms, 48 k-points, further k-points of its own for the field's response): 1.7 min on 16 vCPUs (AMD EPYC).", "pydefect, finite-size charge corrections, 17 runs: 2 to 5 s each on 4 vCPUs, summing to 49 s.", "Its runs, timed or not, include those on the perfect crystal, and the semilocal search for the defect's structures."]}}